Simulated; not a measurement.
{"formula": "Cs2RbFe(CN)6", "space_group": "P2_1/c", "property": "magnetic ground state among collinear orders", "method": {"name": "r²SCAN", "program": "dft", "known_error": "On insulators without a U in our tests, it told rightly whether a magnet has a net moment or is an antiferromagnet in 124 of 135, missed measured ordered moments by 0.4 μB on average, and gave an order to 9 of 22 that really have none. Its competing phases and elements may have used one too. Put on one zero, their energies agreed within 0.13 meV per atom in nine of ten, but about one magnetic run in fifty ended in another state."}, "notes": ["The moments are spins alone, and a site's is that within a sphere whose radius is about 0.4 of its atom's shortest bond."], "caution": "Some of these results are doubtful; see the notes after them.", "structure": {"cell": {"a": 7.829, "b": 8.257, "c": 13.516, "beta": 123.98}, "sites": [["Cs", "4e", 0.2185, 0.0758, 0.743], ["Rb", "2a", 0, 0, 0], ["Fe", "2d", 0.5, 0, 0.5], ["C", "4e", 0.2646, 0.1184, 0.4688], ["C", "4e", 0.3322, 0.6915, 0.9496], ["C", "4e", 0.4227, 0.0269, 0.3395], ["N", "4e", 0.1183, 0.1884, 0.4473], ["N", "4e", 0.228, 0.6937, 0.4187], ["N", "4e", 0.377, 0.0479, 0.2423]], "relaxed_in": "r²SCAN", "starting_structure": "a calculated one from the Materials Project"}, "values": {"magnetic_order": "ferromagnetic", "kind_of_order_is_decided_in_this_method": false, "net_moment_μB_per_formula_unit": 1.0, "magnetisation_T": 0.032, "site_moments_μB": {"Fe": 0.87}}, "ground_state": {"method": "r²SCAN", "program": "dft", "energy_above_hull_meV_per_atom": 94}, "notes_on_the_results": {"notes": ["The magnetic order is undecided, since the lowest states are too close to rank with confidence. One of them has opposed spins and no net moment, and the values are for another. The spins lie 7.8 Å or more apart and hardly couple, so they would be paramagnetic at all but the lowest temperatures.", "This is the lowest state found from seven collinear starts. The gap depends on the order: in r²SCAN and on the same k-points, another state, with opposed spins and no net moment, has a gap that is 0.05 eV wider.", "Without a U, the gap in r²SCAN of a compound with moments on an open d shell can be several times too narrow."]}}